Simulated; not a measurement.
{"formula": "BaAu2S2", "space_group": "I4_1/amd", "property": "vacancy", "of": {"defect": "Au vacancy", "charge": 0}, "method": {"name": "r²SCAN+rVV10 supercell, relaxed in a fixed cell", "program": "dft", "known_error": "In 25 pure metals the vacancy's energy was 0.3 eV from the measured one on average and up to 1.1 eV off, and five vacancies other than O's in compounds with a gap were 0.2 to 1.1 eV too low; no alloy or metallic compound was checked, and of magnetic compounds only two oxides, whose O vacancies were 0.3 and 0.9 eV too high."}, "notes": ["It is in a supercell of 60 atoms that repeats every 12.0 Å.", "In the compound the chemical potential of Au is at most its element's, and wherever it is lower, the vacancy costs less by as much.", "This functional tends to spread holes that may really be localised, with a distortion and a deep level, and no starting structure was made to localise a single one.", "Only the neutral defect was calculated, though in a crystal with a gap a charged one may cost less.", "The values leave out spin–orbit coupling.", "The remaining notes are on the crystal's structure and ground state.", "The gap in r²SCAN+rVV10 is typically 20 to 30% too narrow, by our tests."], "values": {"formation_energy_with_its_atom_put_in_its_element_eV": 1.41, "the_same_with_no_atom_moved_eV": 1.58, "element_as": "fcc Au (space group Fm-3m)", "change_of_net_moment_muB": null}, "structure": {"origin_choice": 2, "cell": {"a": 6.411, "c": 12.801}, "sites": [["Ba", "4a", 0, 0.75, 0.125], ["Au", "8d", 0, 0, 0.5], ["S", "8e", 0, 0.25, 0.1201]], "relaxed_in": "r²SCAN+rVV10", "starting_structure": "a measured one from the Crystallography Open Database"}, "ground_state": {"method": "r²SCAN+rVV10", "program": "dft", "energy_above_hull_meV_per_atom": 0, "magnetic_order": "none"}, "notes_on_the_results": {"notes": ["Relaxing moves the nearest atoms: 2 S by 0.13 Å inwards.", "It has no moment in this cell, where both spins share an odd number of electrons equally, though a lone vacancy would have at least one unpaired. The crystal's gap in r²SCAN+rVV10 is 1.79 eV, and the vacancy leaves 1.0 holes in the valence band or near it. Electrons or holes crowd the band of so small a cell, and an estimate of that, 0.04 eV, has been taken off the energy.", "A learned potential (PET-OMat) gave DFT its first guess, and found no other low minimum by pushing the atoms around this vacancy."]}, "run_times": {"this_property": ["The learned potential PET-OMat, relaxations of a supercell with a vacancy (59 atoms, 1 defect position): 50 s on 16 vCPUs (AMD EPYC).", "r²SCAN+rVV10 relaxation in a fixed cell, 2 runs (4 k-points): 33 s (59 atoms, 5 steps) and 38 s (60 atoms, 6 steps) on 16 vCPUs (Intel Xeon).", "r²SCAN+rVV10 single point, 4 runs (59 atoms): from 9 s (4 k-points) to 80 s (4 k-points, spin-polarised) on 16 vCPUs, summing to 2.1 min.", "r²SCAN+rVV10 single point, 2 runs (10 atoms): 10 s (24 k-points) and 29 s (72 k-points) on 4 vCPUs (Intel Xeon).", "Together these used 68 vCPU-minutes.", "Its runs, timed or not, include those on the perfect crystal, but not any shared ones behind its element's energy."]}}